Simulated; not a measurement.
{"formula": "KSb3O4Br2", "space_group": "Amm2", "property": "refractive index and optical absorption", "method": {"name": "r²SCAN by independent particles, moved to HSE06's gap, without excitons, local fields, phonons or spin–orbit coupling", "program": "dft", "known_error": "In our tests on 54 crystals with direct gaps over 1.2 eV, it missed the refractive index measured below the gap by 3% on average, while Abbe numbers were about a quarter too high, and absorption near the edge was often only half the measured."}, "notes": ["If p, d or f levels of Sb form a band edge, spin–orbit coupling mixes them, which can brighten a weak or forbidden transition, though not one that parity forbids, and can shrink the spread between polarisations.", "The onsets share the error of HSE06's gap. In our tests on 31 oxides and halides of Zn, Cd, Ga, In, Ge, Sn or Sb, HSE06's gap was nearly always narrower than the measured one, by 0.55 eV on average.", "The remaining notes are on the crystal's structure and ground state.", "The gap in r²SCAN is typically 20 to 30% too narrow, by our tests."], "structure": {"cell": {"a": 5.447, "b": 5.443, "c": 13.225}, "sites": [["K", "2a", 0, 0, 0], ["Sb", "2a", 0, 0, 0.284], ["Sb", "2b", 0.5, 0, 0.4389], ["Sb", "2b", 0.5, 0, 0.7815], ["O", "8f", 0.2633, 0.236, 0.3601], ["Br", "2a", 0, 0, 0.6387], ["Br", "2b", 0.5, 0, 0.1234]], "relaxed_in": "r²SCAN", "starting_structure": "a calculated one, made by putting other elements into a structure from the Materials Project or the Crystallography Open Database and relaxing it with the learned potential PET-OMat"}, "values": {"refractive_index_at_long_wavelengths": 2.25, "electronic_permittivity": 5.07, "refractive_index_at_589_nm": 2.37, "refractive_index_at_589_nm_by_polarisation": {"along a": 2.42, "along b": 2.43, "along c": 2.25}, "birefringence_at_long_wavelengths": 0.16, "birefringence_at_589_nm": 0.183, "abbe_number": 13, "onset_of_direct_absorption_at_1_per_μm_eV": 3.19, "onset_above_band_gap_eV": 0.51, "onset_of_direct_absorption_at_10_per_μm_eV": 3.62, "direct_absorption_at_589_nm_per_μm": 0, "efficiency_of_an_ideal_solar_cell_0.5_μm_thick_by_direct_absorption_percent": 2.3}, "ground_state": {"method": "r²SCAN", "program": "dft", "energy_above_hull_meV_per_atom": 54, "magnetic_order": "none"}, "notes_on_the_results": {"notes": ["Every transition is moved up by 0.51 eV, which makes the least direct gap 3.15 eV, as in HSE06. The band gap in HSE06 is 2.68 eV, and without phonons nothing is absorbed between the two.", "The transition across r²SCAN's least direct gap, at Γ, is weak: its Kane energy 2|p|²/m is 0.58 eV, as a mean over polarisations (0.00 along a, 0.00 along b and 1.7 along c). The first transition at that point whose mean Kane energy is 1 eV or more lies 0.55 eV higher.", "Some polarisation reaches 1 per μm at 3.15 eV, and at 3.34 eV all of them do, a spread of 0.18 eV. By axis, it is first reached at 3.34 eV along a, 3.25 eV along b and 3.15 eV along c.", "Up to 10 eV, the mean ε₂, smoothed by 0.1 eV, has a peak of 8.1 at 6.4 eV.", "Sunlight (AM1.5G) offers 4.2 mA/cm² above the band gap of 2.68 eV, of which a film 500 nm thick on a mirror, with no reflection at its front, absorbs 1.1 by direct transitions. With only the radiative loss of a perfect absorber with that gap, a film's efficiency would be 2.3%. With so indirect a gap a real film also absorbs with a phonon's help, as silicon does, and could be far more efficient.", "Spin–orbit coupling, which is left out, narrows the band gap by 0.07 eV, but hardly changes the least direct one."]}, "run_times": {"this_property": ["HSE06 single point with band energies (10 atoms, 75 k-points, bands at 8 k-points): 28 s on 16 vCPUs (Intel Xeon).", "r²SCAN single point with independent-particle optics (10 atoms, 96 k-points, 48-point k-mesh for the optics, 85 bands, k·p interpolation between the k-points): 72 s on 4 vCPUs (Intel Xeon).", "r²SCAN single point with independent-particle optics (10 atoms, 96 k-points, 1 k-point for the optics, 19 empty bands): 15 s on 4 vCPUs (Intel Xeon).", "Together these used 13 vCPU-minutes."]}}